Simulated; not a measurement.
{"formula": "C13H17NO3S3", "space_group": "P-1", "property": "spin–orbit splittings at the band edges", "method": {"name": "r²SCAN with spin–orbit coupling", "program": "dft", "known_error": "In our tests on 11 semiconductors with no atom heavier than tellurium, r²SCAN's split-off energies were typically 5% under the measured ones (in Carrier and Wei, arXiv:cond-mat/0403409), while its gaps are usually too narrow, and its spin splittings have had only one test against measurement (Sakano et al., arXiv:1205.3005)."}, "notes": ["The bands, and so the gap, were made self-consistent with spin–orbit coupling, with no atom moved.", "The crystal has an inversion, which with time reversal keeps every level twofold, so no band's spins are split.", "Coordinates of k are in the reciprocal axes of the conventional cell.", "The remaining notes are on the crystal's structure and ground state.", "In a crystal of molecules, the gap in r²SCAN+rVV10 was typically 35 to 45% narrower than by G₀W₀ in our tests."], "values": {"r²SCAN_gap_without_the_coupling_eV": 2.61, "r²SCAN_gap_with_the_coupling_eV": 2.61, "valence_top_at": "near k = (0.08, −0.5, 0.33)", "conduction_bottom_at": "near k = (−0.5, 0.12, 0.42)", "valence_spin_splitting_meV": 0, "valence_spin_splitting_coefficient_α_eV_Å": 0, "conduction_spin_splitting_meV": 0, "conduction_spin_splitting_coefficient_α_eV_Å": 0}, "structure": {"cell": {"a": 6.281, "b": 10.308, "c": 11.204, "alpha": 99.05, "beta": 97.81, "gamma": 98.08}, "sites": [["C", "2i", 0.0221, 0.2235, 0.4662], ["C", "2i", 0.0035, 0.4067, 0.8565], ["C", "2i", 0.0333, 0.2331, 0.9778], ["C", "2i", 0.0872, 0.7928, 0.6675], ["C", "2i", 0.1402, 0.8161, 0.4513], ["C", "2i", 0.1279, 0.3423, 0.932], ["C", "2i", 0.1923, 0.8065, 0.0501], ["C", "2i", 0.2203, 0.6382, 0.174], ["C", "2i", 0.1744, 0.1588, 0.0509], ["C", "2i", 0.2673, 0.7086, 0.6765], ["C", "2i", 0.3198, 0.7436, 0.1267], ["C", "2i", 0.3456, 0.7526, 0.4694], ["C", "2i", 0.4378, 0.7659, 0.606], ["H", "2i", 0.0341, 0.2328, 0.2752], ["H", "2i", 0.0607, 0.7907, 0.3557], ["H", "2i", 0.0791, 0.4903, 0.8207], ["H", "2i", 0.1495, 0.1607, 0.4713], ["H", "2i", 0.0792, 0.0887, 0.0946], ["H", "2i", 0.1893, 0.9242, 0.4714], ["H", "2i", 0.2189, 0.3705, 0.5778], ["H", "2i", 0.2688, 0.8889, 0.013], ["H", "2i", 0.2019, 0.6046, 0.6358], ["H", "2i", 0.1809, 0.5501, 0.4319], ["H", "2i", 0.2647, 0.1015, 0.9907], ["H", "2i", 0.3023, 0.3763, 0.9553], ["H", "2i", 0.2934, 0.2268, 0.121], ["H", "2i", 0.3384, 0.7123, 0.7716], ["H", "2i", 0.4944, 0.7761, 0.1505], ["H", "2i", 0.4696, 0.8031, 0.4251], ["H", "2i", 0.4176, 0.2815, 0.3834], ["O", "2i", 0.1186, 0.361, 0.5011], ["O", "2i", 0.3024, 0.4219, 0.2499], ["O", "2i", 0.4011, 0.3815, 0.7165], ["N", "2i", 0.3117, 0.6102, 0.4142], ["S", "2i", 0.2153, 0.9655, 0.7284], ["S", "2i", 0.3719, 0.5638, 0.2797], ["S", "2i", 0.4771, 0.0594, 0.3214]], "relaxed_in": "r²SCAN+rVV10", "starting_structure": "a measured one from the Crystallography Open Database"}, "ground_state": {"method": "r²SCAN+rVV10", "program": "dft", "energy_above_hull_meV_per_atom": 173, "magnetic_order": "none"}, "notes_on_the_results": {"notes": ["Without the coupling, neither edge is a threefold level that lies clear of the other bands, so no split-off energy is given.", "The remaining notes are on the crystal's structure and ground state.", "Its volume ends 16% smaller and its cell's c ends 7% shorter than in the measured structure from which it began. The calculation leaves out thermal and zero-point expansion."]}, "run_times": {"this_property": ["r²SCAN single point, 2 runs (74 atoms): 7 s (16 k-points) and 26 s (72 k-points) on 16 vCPUs (AMD EPYC).", "r²SCAN single point with band energies, 3 runs (74 atoms, 16 k-points): from 19 s (bands at 62 k-points) to 28 s (bands at 30 k-points) on 16 vCPUs, summing to 73 s.", "r²SCAN+SOC single point with band energies (74 atoms, 16 k-points, with a search for the band edges over many further k-points): 85 s on 16 vCPUs (Intel Xeon).", "Together these used 51 vCPU-minutes."]}}